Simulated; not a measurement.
{"subject": "A step of wet etching: the Si–N bond of Si(NH₂)(OH)₂–N(SiH₃)₂, attacked in water by H₃PO₄ with H₃O⁺, with 3 further water molecules", "context": "The cluster is a free molecule that stands for one site of silicon nitride, with no lattice to hold it. The etchant is met in hot phosphoric acid. Clusters and etchants are crossed systematically, so this needn't be a workable etch, and one step's rate isn't a film's etch rate.", "cluster_smiles": "N[Si:1](O)(O)[N:2]([SiH3])[SiH3]", "etchant_smiles": "[OH:3]P(O)(O)=O.[OH3+]", "numbered_atoms": "1 is the centre, 2 leaves it, and 3 or an atom like it attacks. Protons on N, O, S and halogens are free to move, so the names are of the starting forms.", "total_charge": 1, "method": {"search": "A learned potential (OrbMol-v2), with a correction for the solvent that we fitted to DFT, searched at random for the complexes, intermediates and saddles, with protons passing directly or by way of the other molecules. It kept only paths on which the named etchant breaks the named bond, though a water may bind the centre too, and which leave the cluster's other bonds whole. So an attack by another of the molecules, on another bond or on a capping group may be faster. Most of that search ran on a quicker network that we taught to copy the potential, which then refined the lowest. All structures are closed shells, so no path by way of radicals, or of the solid's own electrons and holes, was searched.", "structures_and_vibrations": "B3LYP-D4 in PySCF, in a C-PCM continuum of water with SMD's radii (but at least 2 Å for metals), then converged the lowest candidates, followed each saddle downhill to both its ends by relaxations in short steps, and gave the vibrations, by differences of its forces. Its basis is def2-SVP on H to F, and def2-TZVP on heavier atoms without the main groups' f functions, with diffuse functions on N, chalcogens and halogens. Every structure, vibration and energy here is from DFT or beyond. ", "energies": "Final energies are single points by PySCF, in the def2-TZVPD basis with density fitting, in SMD's continuum of water at 25 °C, with SMD18's radii for Br and I and at least 2 Å for each metal. Elements past Kr have def2's scalar-relativistic core potentials, and there is no other relativity, no spin–orbit coupling and no counterpoise correction. The second continuum is C-PCM, with 1.2 times the van der Waals radii (1.32 Å for H, and at least 2.4 Å for metals) and no surface tensions. The values in a vacuum are on the same structures. There most ions with two or more negative charges don't bind their last electrons, which only the basis holds in. CCSD(T) is a composite estimate of its basis limit in a vacuum, with ωB97M-V's solvation energy added: Hartree–Fock in quadruple zeta, MP2's correlation extrapolated from triple and quadruple zeta (both by PySCF), and Psi4's DLPNO-CCSD(T) less its local MP2 in triple zeta, with its normal cut-offs, but for a tight one on pairs and looser ones on triples. The bases are jun-cc-pV(n+d)Z for H, B to F and Al to Cl, cc-pwCVnZ for the d block, and aug-cc-pwCVnZ less its highest diffuse shell for the heavier p block, with core potentials from Cu on. The d block's outer cores and the heavier p block's d shells are correlated, and other cores are frozen. On 14 small reactions of ours, the local approximation was 0.014 eV (0.6% of their mean size) from canonical CCSD(T) on average, and at most 0.04 eV (3%), and bound every complex a little too weakly.", "charges_and_bond_orders": "Charges, Wiberg's bond orders (both in intrinsic atomic orbitals) and frontier levels are ωB97M-V's in SMD. Atoms are numbered by their lines in that point's own structure, and angles are in degrees.", "free_energies": "A free energy adds to each method's energy the zero-point and thermal terms of a rigid rotor and harmonic oscillator, with Grimme's free-rotor entropy for soft modes, at 1 mol/L. Each state is the lowest arrangement that was found for it, with no symmetry number or entropy of conformers, so values are for one bond. Changes of conformer and of hydrogen bonds, the moves of protons away from an intermediate's centre or within the reactants' and products' complexes, and a metal's uptake of water are all taken to be fast.", "barriers_and_rates": "The barrier is the largest rise in free energy along the path, from the separate reactants, their complex, or any intermediate that is reached before that rise's top. B3LYP-D4, with estimated thermal terms, judges which minima off the path are so reached. But where such a minimum seemed deep enough to raise the barrier, and its way in lay within about 30 kJ/mol of that top, ωB97M-V at 25 °C settles it for all methods. Every method's barrier is along the path that is lowest by ωB97M-V, which needn't be its own lowest. Rates are Eyring's, with no tunnelling or recrossing. The continuum is that of pure water at 25 °C at every temperature, which is a rough stand-in for a hot or concentrated bath, and its own entropy is counted in the energy. Bringing molecules together costs a gas's entropy here, so a barrier from the separate reactants probably grows too fast with temperature, by roughly 15 kJ/mol in 100 K, and these rates give no reliable activation energy."}, "known_errors": "These calculations missed their check against measurements, in every method. On 31 measured rates of molecules in water, ωB97M-V's barriers are 13 kJ/mol (17%) off on average, which is over a hundredfold in rate. It orders 49 of 53 clearly different pairs of molecules' rates rightly, but its differences are about as far off as the measured ones are large. Against 19 etch rates of Si, Ge and their compounds, each taken as one site's barrier, it's 27 kJ/mol (30%) off, and orders only 16 of 21 clear pairs rightly, so it doesn't predict selectivities. Its 22 activation energies are 30 kJ/mol (51%) too low on average. No molecule tested an oxidation, fluoride's attack on Si, or any bond of Si or Ge but Si–O, and nothing tested HfO₂, ZrO₂, a low-k film or any III–V compound but AlN. For Si–N bonds, ωB97M-V's barriers are 38 kJ/mol (40%) too low on average against six etch rates of silicon nitride, and they wrongly make it faster than silica in dilute HF. In our own tests, three new searches in place of the one, with an earlier and less thorough way of following them up, moved 102 barriers by 4 kJ/mol (6%) on average, 13 of them by over 10, and by at most 26. Converging and vibrating the structures again in a triple-zeta basis on every atom moved 21 smaller cases' barriers by 1.2 kJ/mol (1.4%) on average, and by at most 4. The forces leave out the grid's response. Adding it, on a finer grid, moved 34 structures' free energies by 0.3 kJ/mol on average (0.4% of a typical barrier), and by at most 3.", "separate_reactants": {"about": "The zero of every level is the cluster alone at 1 mol/L, and the etchant together with its waters at 1 mol/L, each in the continuum. That leaves out the coming together of H₃PO₄ and H₃O⁺ from a dilute bath, whose free energy is +10 kJ/mol by ωB97M-V at 1 mol/L, from three waters round each. The etchant's waters are arranged as in a further search, for forms with fewer hydrogen bonds, whose softer vibrations lower the free energy. ", "cluster": {"centre": "Si2", "centre's_charge": 1.84, "centre's_neighbours": [{"atoms": "Si2–N5", "group": "N(Si)(Si), which leaves", "length_ang": 1.724, "bond_order": 0.73, "charge": -1.34, "hydrogen_bonds_accepted": 0}, {"atoms": "Si2–N1", "group": "NH₂", "length_ang": 1.697, "bond_order": 0.83, "charge": -1.05, "hydrogen_bonds_accepted": 0, "angle_from_the_leaving_atom": 110}, {"atoms": "Si2–O3", "group": "OH", "length_ang": 1.65, "bond_order": 0.74, "charge": -0.91, "hydrogen_bonds_accepted": 0, "angle_from_the_leaving_atom": 115}, {"atoms": "Si2–O4", "group": "OH", "length_ang": 1.653, "bond_order": 0.73, "charge": -0.9, "hydrogen_bonds_accepted": 0, "angle_from_the_leaving_atom": 102}], "highest_filled_eV": -9.826, "lowest_empty_eV": 0.737}, "etchant_with_its_waters": {"molecules": "H₄PO₄⁺ + 4 H₂O", "highest_filled_eV": -12.009, "imaginary_modes_counted_as_real_per_cm": ["22i"]}}, "mechanism": "associative: the centre takes a new group, and the bond breaks afterwards", "lowest_path_found": [{"point": "the reactants' complex", "molecules": "Si₃H₁₁N₂O₂⁺ + H₃PO₄ + 4 H₂O", "free_energy_at_25_C_kJ_per_mol": {"ωB97M-V": -5.5, "PBE0-D3(BJ)": -16.5, "r²SCAN-D4": -14.6, "LC-ωPBE-D3(BJ)": -5.2, "ωB97M-V in C-PCM": -2.3}, "energy_without_thermal_terms_by_ωB97M-V_kJ_per_mol": -105.1, "centre": "Si2", "centre's_charge": 1.87, "centre's_neighbours": [{"atoms": "Si2–N5", "group": "N(Si)(Si), which leaves", "length_ang": 1.696, "bond_order": 0.81, "charge": -1.34, "hydrogen_bonds_accepted": 0}, {"atoms": "Si2–N1", "group": "NH₃", "length_ang": 1.825, "bond_order": 0.56, "charge": -0.8, "hydrogen_bonds_accepted": 0, "angle_from_the_leaving_atom": 110}, {"atoms": "Si2–O3", "group": "OH", "length_ang": 1.618, "bond_order": 0.8, "charge": -0.88, "hydrogen_bonds_accepted": 1, "angle_from_the_leaving_atom": 110}, {"atoms": "Si2–O4", "group": "OH", "length_ang": 1.619, "bond_order": 0.8, "charge": -0.89, "hydrogen_bonds_accepted": 1, "angle_from_the_leaving_atom": 112}]}, {"point": "saddle 1", "what": "Between the two ends of its descents, Si2–O8 forms.", "unstable_mode_per_cm": "66i", "that_mode_mostly_changes": ["Si2–O8"], "free_energy_at_25_C_kJ_per_mol": {"ωB97M-V": 3.5, "PBE0-D3(BJ)": 2.6, "r²SCAN-D4": 1.6, "LC-ωPBE-D3(BJ)": 2.7, "ωB97M-V in C-PCM": 13.8}, "energy_without_thermal_terms_by_ωB97M-V_kJ_per_mol": -101.0, "centre": "Si2", "centre's_charge": 1.83, "centre's_neighbours": [{"atoms": "Si2–N5", "group": "N(Si)(Si), which leaves", "length_ang": 1.708, "bond_order": 0.78, "charge": -1.33, "hydrogen_bonds_accepted": 0}, {"atoms": "Si2–N1", "group": "NH₃", "length_ang": 1.883, "bond_order": 0.5, "charge": -0.77, "hydrogen_bonds_accepted": 0, "angle_from_the_leaving_atom": 102}, {"atoms": "Si2–O3", "group": "OH", "length_ang": 1.627, "bond_order": 0.78, "charge": -0.88, "hydrogen_bonds_accepted": 1, "angle_from_the_leaving_atom": 119}, {"atoms": "Si2–O4", "group": "OH", "length_ang": 1.636, "bond_order": 0.78, "charge": -0.89, "hydrogen_bonds_accepted": 0, "angle_from_the_leaving_atom": 120}, {"atoms": "Si2–O8", "group": "O(P)", "length_ang": 2.343, "bond_order": 0.18, "charge": -0.98, "hydrogen_bonds_accepted": 1, "angle_from_the_leaving_atom": 83}]}, {"point": "intermediate 1", "what": "an adduct", "molecules": "Si₃H₁₄PN₂O₆⁺ + 4 H₂O", "free_energy_at_25_C_kJ_per_mol": {"ωB97M-V": -21.2, "PBE0-D3(BJ)": -21.7, "r²SCAN-D4": -22.5, "LC-ωPBE-D3(BJ)": -24.0, "ωB97M-V in C-PCM": -14.4}, "energy_without_thermal_terms_by_ωB97M-V_kJ_per_mol": -117.2, "centre": "Si2", "centre's_charge": 1.81, "centre's_neighbours": [{"atoms": "Si2–N5", "group": "N(Si)(Si), which leaves", "length_ang": 1.745, "bond_order": 0.68, "charge": -1.35, "hydrogen_bonds_accepted": 0}, {"atoms": "Si2–N1", "group": "NH₃", "length_ang": 1.966, "bond_order": 0.42, "charge": -0.76, "hydrogen_bonds_accepted": 0, "angle_from_the_leaving_atom": 93}, {"atoms": "Si2–O3", "group": "OH", "length_ang": 1.649, "bond_order": 0.75, "charge": -0.92, "hydrogen_bonds_accepted": 0, "angle_from_the_leaving_atom": 116}, {"atoms": "Si2–O4", "group": "OH", "length_ang": 1.66, "bond_order": 0.74, "charge": -0.9, "hydrogen_bonds_accepted": 0, "angle_from_the_leaving_atom": 119}, {"atoms": "Si2–O8", "group": "O(P)", "length_ang": 1.865, "bond_order": 0.44, "charge": -0.96, "hydrogen_bonds_accepted": 0, "angle_from_the_leaving_atom": 95}]}, {"point": "saddle 2", "what": "Between the two ends of its descents, H27 moves from O13 to N5 and H31 moves from O11 to O13.", "unstable_mode_per_cm": "381i", "that_mode_mostly_changes": ["N5–H27", "O11–H31", "O13–H31", "O13–H27"], "free_energy_at_25_C_kJ_per_mol": {"ωB97M-V": 26.7, "PBE0-D3(BJ)": 14.8, "r²SCAN-D4": 10.2, "LC-ωPBE-D3(BJ)": 18.7, "ωB97M-V in C-PCM": 42.3}, "energy_without_thermal_terms_by_ωB97M-V_kJ_per_mol": -75.4, "centre": "Si2", "centre's_charge": 1.81, "centre's_neighbours": [{"atoms": "Si2–N5", "group": "N(Si)(Si), which leaves", "length_ang": 1.862, "bond_order": 0.56, "charge": -1.27, "hydrogen_bonds_accepted": 1}, {"atoms": "Si2–N1", "group": "NH₃", "length_ang": 2.021, "bond_order": 0.42, "charge": -0.76, "hydrogen_bonds_accepted": 0, "angle_from_the_leaving_atom": 179}, {"atoms": "Si2–O3", "group": "OH", "length_ang": 1.65, "bond_order": 0.74, "charge": -0.89, "hydrogen_bonds_accepted": 0, "angle_from_the_leaving_atom": 90}, {"atoms": "Si2–O4", "group": "OH", "length_ang": 1.662, "bond_order": 0.73, "charge": -0.89, "hydrogen_bonds_accepted": 0, "angle_from_the_leaving_atom": 92}, {"atoms": "Si2–O12", "group": "O(P)", "length_ang": 1.69, "bond_order": 0.61, "charge": -0.98, "hydrogen_bonds_accepted": 0, "angle_from_the_leaving_atom": 93}], "other_changing_bonds": [{"atoms": "N5–H27", "length_ang": 1.511, "bond_order": 0.26}, {"atoms": "O11–H31", "length_ang": 1.333, "bond_order": 0.31}, {"atoms": "O13–H27", "length_ang": 1.089, "bond_order": 0.57}, {"atoms": "O13–H31", "length_ang": 1.106, "bond_order": 0.52}]}, {"point": "intermediate 2", "what": "an adduct", "molecules": "Si₃H₁₄PN₂O₆⁺ + 4 H₂O", "free_energy_at_25_C_kJ_per_mol": {"ωB97M-V": -15.4, "PBE0-D3(BJ)": -18.4, "r²SCAN-D4": -18.2, "LC-ωPBE-D3(BJ)": -16.9, "ωB97M-V in C-PCM": -12.8}, "energy_without_thermal_terms_by_ωB97M-V_kJ_per_mol": -128.4, "centre": "Si2", "centre's_charge": 1.85, "centre's_neighbours": [{"atoms": "Si2–N5", "group": "NH(Si)(Si), which leaves", "length_ang": 1.979, "bond_order": 0.44, "charge": -1.1, "hydrogen_bonds_accepted": 0}, {"atoms": "Si2–N1", "group": "NH₃", "length_ang": 1.953, "bond_order": 0.46, "charge": -0.76, "hydrogen_bonds_accepted": 0, "angle_from_the_leaving_atom": 176}, {"atoms": "Si2–O3", "group": "OH", "length_ang": 1.638, "bond_order": 0.74, "charge": -0.92, "hydrogen_bonds_accepted": 0, "angle_from_the_leaving_atom": 91}, {"atoms": "Si2–O4", "group": "OH", "length_ang": 1.649, "bond_order": 0.75, "charge": -0.88, "hydrogen_bonds_accepted": 0, "angle_from_the_leaving_atom": 86}, {"atoms": "Si2–O11", "group": "O(P)", "length_ang": 1.674, "bond_order": 0.62, "charge": -0.97, "hydrogen_bonds_accepted": 0, "angle_from_the_leaving_atom": 90}]}, {"point": "saddle 3", "what": "Between the two ends of its descents, Si2–N5 breaks.", "unstable_mode_per_cm": "161i", "that_mode_mostly_changes": ["Si2–N5"], "free_energy_at_25_C_kJ_per_mol": {"ωB97M-V": -6.8, "PBE0-D3(BJ)": -8.2, "r²SCAN-D4": -11.0, "LC-ωPBE-D3(BJ)": -4.1, "ωB97M-V in C-PCM": -2.5}, "energy_without_thermal_terms_by_ωB97M-V_kJ_per_mol": -110.9, "centre": "Si2", "centre's_charge": 1.91, "centre's_neighbours": [{"atoms": "Si2–N5", "group": "NH(Si)(Si), which leaves", "length_ang": 2.527, "bond_order": 0.17, "charge": -1.14, "hydrogen_bonds_accepted": 0}, {"atoms": "Si2–N1", "group": "NH₃", "length_ang": 1.871, "bond_order": 0.52, "charge": -0.78, "hydrogen_bonds_accepted": 0, "angle_from_the_leaving_atom": 176}, {"atoms": "Si2–O3", "group": "OH", "length_ang": 1.608, "bond_order": 0.81, "charge": -0.91, "hydrogen_bonds_accepted": 0, "angle_from_the_leaving_atom": 84}, {"atoms": "Si2–O4", "group": "OH", "length_ang": 1.619, "bond_order": 0.8, "charge": -0.87, "hydrogen_bonds_accepted": 0, "angle_from_the_leaving_atom": 79}, {"atoms": "Si2–O11", "group": "O(P)", "length_ang": 1.641, "bond_order": 0.68, "charge": -0.97, "hydrogen_bonds_accepted": 0, "angle_from_the_leaving_atom": 82}]}, {"point": "the products' complex", "molecules": "SiH₆PNO₆ + Si₂H₈N⁺ + 4 H₂O", "free_energy_at_25_C_kJ_per_mol": {"ωB97M-V": -19.9, "PBE0-D3(BJ)": -30.7, "r²SCAN-D4": -29.9, "LC-ωPBE-D3(BJ)": -22.1, "ωB97M-V in C-PCM": -15.6}, "energy_without_thermal_terms_by_ωB97M-V_kJ_per_mol": -120.4, "centre": "Si2", "centre's_charge": 1.94, "centre's_neighbours": [{"atoms": "Si2–N5", "group": "NH₂(Si)(Si), which leaves", "length_ang": 4.26, "bond_order": 0, "charge": -0.96, "hydrogen_bonds_accepted": 0}, {"atoms": "Si2–N1", "group": "NH₃", "length_ang": 1.816, "bond_order": 0.56, "charge": -0.81, "hydrogen_bonds_accepted": 0}, {"atoms": "Si2–O3", "group": "OH", "length_ang": 1.606, "bond_order": 0.82, "charge": -0.92, "hydrogen_bonds_accepted": 0}, {"atoms": "Si2–O4", "group": "OH", "length_ang": 1.6, "bond_order": 0.85, "charge": -0.93, "hydrogen_bonds_accepted": 0}, {"atoms": "Si2–O11", "group": "O(P)", "length_ang": 1.624, "bond_order": 0.72, "charge": -0.98, "hydrogen_bonds_accepted": 0}]}], "other_minima": [{"point": "intermediate 3", "what": "an adduct", "molecules": "Si₃H₁₄PN₂O₆⁺ + 4 H₂O", "free_energy_at_25_C_kJ_per_mol": {"ωB97M-V": -1.4, "PBE0-D3(BJ)": -6.4, "r²SCAN-D4": -3.6, "LC-ωPBE-D3(BJ)": -7.2, "ωB97M-V in C-PCM": 4.0}, "energy_without_thermal_terms_by_ωB97M-V_kJ_per_mol": -105.5, "centre": "Si2", "centre's_charge": 1.83, "centre's_neighbours": [{"atoms": "Si2–N5", "group": "N(Si)(Si), which leaves", "length_ang": 1.733, "bond_order": 0.72, "charge": -1.34, "hydrogen_bonds_accepted": 0}, {"atoms": "Si2–N1", "group": "NH₃", "length_ang": 1.942, "bond_order": 0.46, "charge": -0.76, "hydrogen_bonds_accepted": 0, "angle_from_the_leaving_atom": 95}, {"atoms": "Si2–O3", "group": "OH", "length_ang": 1.653, "bond_order": 0.76, "charge": -0.89, "hydrogen_bonds_accepted": 0, "angle_from_the_leaving_atom": 123}, {"atoms": "Si2–O4", "group": "OH₂", "length_ang": 1.86, "bond_order": 0.45, "charge": -0.71, "hydrogen_bonds_accepted": 0, "angle_from_the_leaving_atom": 91}, {"atoms": "Si2–O8", "group": "O(P)", "length_ang": 1.671, "bond_order": 0.63, "charge": -0.96, "hydrogen_bonds_accepted": 0, "angle_from_the_leaving_atom": 117}]}], "ways_into_side_wells": [{"from": "intermediate 1", "to": "intermediate 3", "point": "saddle 4", "what": "Between the two ends of its descents, H33 moves from O14 to O4.", "unstable_mode_per_cm": "509i", "that_mode_mostly_changes": ["O4–H33", "O14–H33"], "free_energy_at_25_C_kJ_per_mol": {"ωB97M-V": 0.2, "PBE0-D3(BJ)": -7.7, "r²SCAN-D4": -8.3, "LC-ωPBE-D3(BJ)": -5.5, "ωB97M-V in C-PCM": 7.5}, "energy_without_thermal_terms_by_ωB97M-V_kJ_per_mol": -93.7, "centre": "Si2", "centre's_charge": 1.82, "centre's_neighbours": [{"atoms": "Si2–N5", "group": "N(Si)(Si), which leaves", "length_ang": 1.745, "bond_order": 0.7, "charge": -1.34, "hydrogen_bonds_accepted": 0}, {"atoms": "Si2–N1", "group": "NH₃", "length_ang": 1.973, "bond_order": 0.43, "charge": -0.76, "hydrogen_bonds_accepted": 0, "angle_from_the_leaving_atom": 92}, {"atoms": "Si2–O3", "group": "OH", "length_ang": 1.66, "bond_order": 0.76, "charge": -0.89, "hydrogen_bonds_accepted": 0, "angle_from_the_leaving_atom": 125}, {"atoms": "Si2–O4", "group": "OH", "length_ang": 1.79, "bond_order": 0.53, "charge": -0.79, "hydrogen_bonds_accepted": 1, "angle_from_the_leaving_atom": 94}, {"atoms": "Si2–O8", "group": "O(P)", "length_ang": 1.688, "bond_order": 0.62, "charge": -0.96, "hydrogen_bonds_accepted": 0, "angle_from_the_leaving_atom": 111}], "other_changing_bonds": [{"atoms": "O4–H33", "length_ang": 1.258, "bond_order": 0.38}, {"atoms": "O14–H33", "length_ang": 1.168, "bond_order": 0.46}], "other_imaginary_modes_counted_as_real_per_cm": ["16i"]}], "net_reaction": {"about": "That bond's reaction with the neutral reagent, between separate molecules in the continuum with no explicit water, each at 1 mol/L but for water, which is pure. The form of N[Si](O)(O)OP(=O)(O)O that is used has NH₃(Si) and O(P) in place of the named form's NH₂(Si) and OH(P), since none was found that is clearly lower by ωB97M-V. Against eight measured equilibria, ωB97M-V's net reactions are 28 kJ/mol (109%) too favourable for the four in which HF replaces a borate's OH, and 6 (47%) off on average for the rest.", "smiles": "N[Si](O)(O)N([SiH3])[SiH3] + O=P(O)(O)O >> N[Si](O)(O)OP(=O)(O)O + [SiH3]N[SiH3]", "free_energy_at_25_C_kJ_per_mol": {"ωB97M-V": -44.8, "PBE0-D3(BJ)": -47.3, "r²SCAN-D4": -52.6, "LC-ωPBE-D3(BJ)": -45.0, "CCSD(T)": -46.3, "ωB97M-V in C-PCM": -38.2}, "energy_without_thermal_terms_by_ωB97M-V_kJ_per_mol": -52.4}, "other_saddles_or_held_points": {"about": "These are the structures' own B3LYP-D4 energies, with no thermal terms, above the reactants' complex. None is on the paths above.", "list": [{"between": ["intermediate 2", "an adduct"], "is_a_saddle": true, "energy_kJ_per_mol": 53.1, "changing_bonds_ang": ["O–H 1.21", "O–H 1.55", "O–H 1.03", "O–H 1.20"]}, {"between": ["intermediate 3", "intermediate 2"], "is_a_saddle": true, "energy_kJ_per_mol": 59.7, "changing_bonds_ang": ["N–H 1.38", "O–H 1.53", "O–H 1.04", "O–H 1.49", "O–H 1.17", "O–H 1.03"]}, {"between": ["intermediate 3", "an adduct"], "is_a_saddle": true, "energy_kJ_per_mol": 67.6, "changing_bonds_ang": ["N–H 1.32", "O–H 1.49", "O–H 1.21", "O–H 1.04"]}]}, "starts_in_the_search": 10193, "series": ["Si–N(SiH₃)₂, with NH₂ or OH on the centre, in which what changes is the number of OH groups on the centre", "Si(NH₂)(OH)₂–N(SiH₃)₂ with each etchant"], "structures_ang": {"the separate cluster": ["N -1.350 0.827 1.599", "Si -0.063 -0.157 1.097", "O -0.504 -1.651 1.643", "O 1.455 0.200 1.646", "N 0.132 -0.035 -0.611", "Si -1.292 -0.124 -1.620", "Si 1.706 0.233 -1.321", "H -1.839 0.652 2.474", "H -1.383 1.812 1.344", "H 0.151 -2.362 1.593", "H 1.636 0.141 2.595", "H -2.321 -0.958 -0.956", "H -0.936 -0.737 -2.922", "H -1.872 1.218 -1.885", "H 1.525 0.271 -2.794", "H 2.655 -0.857 -0.986", "H 2.299 1.524 -0.896"], "the reactants' complex": ["N -1.577 -1.508 1.513", "Si -1.138 -0.547 0.025", "O -0.909 0.970 0.537", "O 0.174 -1.340 -0.496", "N -2.406 -0.599 -1.100", "Si -2.235 -1.583 -2.550", "Si -3.847 0.384 -0.886", "O 2.943 0.577 0.611", "P 2.881 0.940 -0.915", "O 2.499 2.446 -0.989", "O 4.405 0.881 -1.341", "O 2.004 0.038 -1.713", "O 2.313 -1.840 1.255", "O 0.011 2.989 -1.125", "O 0.922 1.516 2.336", "O 0.515 -1.095 3.310", "H -1.671 -2.514 1.321", "H -2.465 -1.209 1.938", "H -0.252 1.198 1.264", "H 0.863 -0.833 -1.030", "H -1.070 -1.149 -3.355", "H -3.475 -1.391 -3.337", "H -2.077 -3.014 -2.199", "H -3.783 1.619 -1.703", "H -3.943 0.744 0.548", "H -5.038 -0.399 -1.289", "H 2.783 -0.404 0.851", "H 1.489 2.660 -1.057", "H 4.578 1.039 -2.287", "H 1.564 -1.973 0.635", "H 2.940 -2.562 1.091", "H 1.242 -1.492 2.787", "H -0.441 2.291 -0.597", "H -0.325 2.888 -2.029", "H 1.743 1.399 1.814", "H 0.961 2.407 2.717", "H 0.649 -0.132 3.186", "H -0.829 -1.403 2.257"], "saddle 1": ["N 2.086 -2.544 -0.490", "Si 0.913 -1.098 -0.206", "O -0.078 -1.949 0.764", "O 0.529 -1.019 -1.794", "N 1.957 0.061 0.489", "Si 3.528 0.444 -0.188", "Si 1.471 1.070 1.842", "O -0.652 0.640 -0.080", "P -2.134 0.857 0.050", "O -2.958 -0.135 -0.840", "O -2.615 2.275 -0.355", "O -2.633 0.764 1.532", "O -2.391 -2.648 -0.650", "O -1.772 3.200 -2.566", "O -1.641 -1.265 2.854", "O 0.699 2.456 -1.784", "H 1.558 -3.382 -0.767", "H 2.603 -2.802 0.360", "H -0.592 -1.599 1.533", "H -1.188 -1.038 3.682", "H 3.719 1.913 -0.159", "H 4.621 -0.194 0.586", "H 3.575 -0.052 -1.584", "H 0.459 0.387 2.669", "H 2.700 1.276 2.656", "H 0.993 2.407 1.426", "H -2.747 -1.132 -0.757", "H 2.779 -2.397 -1.233", "H -2.308 2.655 -1.267", "H -1.568 -2.618 -0.114", "H -0.118 -0.342 -2.042", "H -3.034 -3.133 -0.110", "H -0.802 3.033 -2.421", "H -1.871 4.164 -2.622", "H -2.270 -1.971 3.076", "H 1.154 1.891 -2.427", "H 0.304 1.832 -1.136", "H -2.276 -0.006 2.073"], "intermediate 1": ["N 3.037 -1.811 -1.419", "Si 1.329 -0.886 -1.113", "O 0.647 -2.383 -0.999", "O 1.651 -0.087 -2.532", "N 1.869 -0.187 0.392", "Si 1.386 -0.960 1.878", "Si 2.884 1.219 0.507", "O -0.365 -0.112 -1.040", "P -0.961 1.183 -0.521", "O -2.437 1.278 -1.019", "O -0.181 2.380 -1.104", "O -0.921 1.312 1.024", "O -2.093 -2.868 -0.678", "O 0.141 4.527 0.200", "O -3.749 -0.775 -0.159", "O -2.740 0.050 2.262", "H 3.009 -2.400 -2.258", "H 3.285 -2.424 -0.637", "H -0.326 -2.443 -0.879", "H -3.225 -1.586 -0.388", "H 1.568 0.017 2.981", "H -0.023 -1.406 1.832", "H 2.233 -2.147 2.170", "H 4.011 0.962 1.441", "H 3.430 1.539 -0.832", "H 2.147 2.400 1.023", "H -3.024 0.488 -0.747", "H 3.821 -1.163 -1.548", "H -0.097 3.251 -0.552", "H -2.354 -3.376 -1.464", "H 0.969 0.526 -2.839", "H -2.150 -3.504 0.054", "H 0.803 4.355 0.892", "H -0.652 4.823 0.677", "H -4.666 -0.945 -0.426", "H -3.272 -0.294 1.505", "H -1.654 0.809 1.562", "H -3.334 0.637 2.755"], "saddle 2": ["N 0.286 1.845 1.775", "Si -0.728 1.019 0.234", "O 0.645 1.088 -0.677", "O -1.856 2.234 0.350", "N -1.637 0.227 -1.184", "Si -1.165 0.818 -2.779", "Si -3.376 0.021 -0.979", "O 1.124 -1.013 2.432", "P -0.251 -1.459 2.009", "O -1.152 -1.769 3.285", "O -0.330 -2.705 1.152", "O -0.995 -0.295 1.261", "O -0.609 -2.159 -1.203", "O 2.238 -1.840 -1.451", "O 3.020 -0.835 0.777", "O 3.183 1.743 0.247", "H 0.730 2.740 1.549", "H -0.314 2.012 2.589", "H 1.494 1.435 -0.335", "H 2.703 -1.258 -0.106", "H -2.298 0.514 -3.696", "H -0.949 2.283 -2.806", "H 0.028 0.112 -3.294", "H -4.134 1.204 -1.459", "H -3.702 -0.227 0.441", "H -3.809 -1.152 -1.780", "H -1.081 -1.177 -1.216", "H 1.024 1.210 2.099", "H -1.085 -1.111 3.999", "H -1.158 -2.791 -1.699", "H -0.517 -2.478 -0.148", "H 2.630 -2.709 -1.628", "H -1.790 2.890 1.058", "H 1.270 -1.982 -1.469", "H 3.154 0.147 0.601", "H 2.243 -0.920 1.462", "H 3.324 2.332 1.006", "H 3.845 2.004 -0.414"], "intermediate 2": ["N -2.479 -0.432 1.382", "Si -0.864 0.580 0.955", "O 0.037 -0.249 2.044", "O -1.601 2.003 1.344", "N 0.701 1.691 0.473", "Si 0.292 3.151 -0.511", "Si 1.761 2.041 1.900", "O -1.831 -2.126 -1.618", "P -0.605 -1.158 -1.589", "O 0.676 -1.810 -1.180", "O -0.960 0.028 -0.622", "O -0.618 -0.559 -3.023", "O 0.496 -2.825 1.354", "O -2.077 -3.328 0.664", "O 1.345 1.011 -3.479", "O 2.540 0.182 -1.181", "H -3.286 -0.149 0.815", "H -2.374 -1.447 1.235", "H 0.191 -1.222 1.931", "H -2.524 2.020 1.636", "H -0.840 2.842 -1.402", "H -0.011 4.259 0.415", "H 1.500 3.474 -1.302", "H 0.917 2.318 3.075", "H 2.536 3.256 1.548", "H 2.680 0.907 2.100", "H 0.167 0.075 -3.247", "H 1.307 1.096 -0.132", "H 0.748 -2.587 0.429", "H -2.754 -0.315 2.363", "H 1.220 -3.356 1.717", "H 1.947 0.784 -2.728", "H -1.156 -3.385 1.017", "H -2.466 -4.213 0.733", "H 1.832 0.782 -4.286", "H 3.459 0.006 -0.933", "H -1.966 -2.664 -0.763", "H 2.060 -0.679 -1.135"], "saddle 3": ["N -2.790 -0.737 1.290", "Si -1.250 0.293 1.027", "O -0.268 -0.407 2.092", "O -1.824 1.762 1.394", "N 0.759 1.740 0.522", "Si 0.209 3.167 -0.350", "Si 1.685 1.915 2.012", "O -1.503 -2.221 -1.793", "P -0.457 -1.073 -1.615", "O 0.888 -1.528 -1.159", "O -1.088 -0.070 -0.565", "O -0.498 -0.346 -2.979", "O 0.721 -2.739 1.285", "O -1.836 -3.400 0.517", "O 1.465 1.142 -3.523", "O 2.900 0.301 -1.403", "H -3.138 -0.682 2.255", "H -3.571 -0.468 0.678", "H 0.162 -1.286 1.887", "H -2.767 1.882 1.586", "H -0.920 2.833 -1.243", "H -0.187 4.186 0.647", "H 1.314 3.714 -1.180", "H 0.770 2.212 3.134", "H 2.642 3.049 1.895", "H 2.452 0.675 2.250", "H 0.295 0.298 -3.203", "H 1.280 1.122 -0.110", "H 0.998 -2.441 0.385", "H -2.600 -1.742 1.101", "H 1.485 -3.178 1.689", "H 2.099 0.950 -2.780", "H -0.928 -3.411 0.902", "H -2.193 -4.298 0.604", "H 1.271 2.091 -3.474", "H 3.789 -0.061 -1.537", "H -1.670 -2.767 -0.954", "H 2.304 -0.475 -1.285"], "the products' complex": ["N -2.258 2.341 1.579", "Si -1.486 0.748 1.174", "O -0.005 0.797 1.796", "O -2.439 -0.362 1.821", "N 1.855 -1.577 -0.083", "Si 3.200 -2.068 -1.216", "Si 1.843 -2.259 1.614", "O -2.240 1.950 -2.492", "P -0.966 1.211 -1.866", "O -0.690 0.017 -2.715", "O -1.515 0.685 -0.449", "O 0.133 2.206 -1.610", "O -0.501 -2.279 -1.362", "O -0.613 4.125 0.212", "O 1.955 1.245 0.095", "O -2.242 -2.718 0.715", "H -2.266 2.542 2.588", "H -1.719 3.122 1.111", "H 0.784 1.066 1.244", "H -2.390 -1.303 1.450", "H 2.977 -3.494 -1.516", "H 4.459 -1.841 -0.479", "H 3.071 -1.204 -2.403", "H 2.460 -3.597 1.508", "H 2.656 -1.339 2.430", "H 0.436 -2.326 2.040", "H 2.748 1.776 0.256", "H 0.939 -1.831 -0.556", "H -0.392 -3.017 -1.980", "H -3.233 2.409 1.257", "H -0.634 -1.465 -1.923", "H 1.430 1.691 -0.621", "H -1.058 4.865 -0.228", "H -0.292 3.542 -0.518", "H 1.862 -0.527 -0.030", "H -1.788 -3.349 1.295", "H -2.443 2.810 -2.085", "H -1.633 -2.594 -0.055"], "intermediate 3": ["N 1.903 1.563 0.152", "Si 0.789 0.065 0.690", "O 0.986 0.613 2.237", "O -0.362 -1.252 1.320", "N 1.813 -1.133 -0.031", "Si 2.416 -2.453 0.947", "Si 2.203 -1.169 -1.732", "O -0.410 0.729 -0.264", "P -1.627 0.774 -1.234", "O -2.469 2.021 -0.785", "O -1.061 1.173 -2.635", "O -2.415 -0.482 -1.298", "O -3.573 1.780 1.590", "O -1.350 -2.802 -0.491", "O -2.429 -0.514 2.667", "O 1.269 2.342 -2.651", "H 1.600 2.417 0.633", "H 1.857 1.785 -0.855", "H 0.603 0.085 2.953", "H -1.171 -0.953 1.866", "H 3.814 -2.745 0.545", "H 2.391 -2.060 2.374", "H 1.619 -3.693 0.771", "H 3.245 -0.173 -2.086", "H 2.712 -2.527 -2.043", "H 0.998 -0.892 -2.546", "H -2.917 1.940 0.114", "H 2.887 1.426 0.401", "H -0.177 1.665 -2.652", "H -4.540 1.692 1.549", "H -3.414 2.568 2.138", "H -0.707 -3.163 -1.120", "H -0.696 -1.923 0.631", "H -1.774 -2.031 -0.947", "H -2.235 -0.342 3.601", "H -2.827 0.319 2.321", "H 1.232 3.308 -2.740", "H 1.819 2.039 -3.392"], "saddle 4": ["N 2.972 0.359 -0.343", "Si 1.268 -0.442 0.249", "O 1.957 -1.862 -0.266", "O -0.253 -1.308 0.618", "N 1.436 0.227 1.851", "Si 1.185 1.927 2.137", "Si 1.534 -0.850 3.220", "O 0.550 0.665 -0.804", "P -0.706 1.004 -1.676", "O -1.788 1.625 -0.731", "O -0.308 2.243 -2.537", "O -1.163 -0.171 -2.474", "O -3.993 -1.923 0.121", "O -1.614 -2.353 -1.088", "O -2.506 0.100 1.247", "O 1.505 1.782 -4.323", "H 2.995 1.379 -0.253", "H 3.164 0.151 -1.328", "H 1.426 -2.660 -0.129", "H -0.944 -0.769 1.067", "H 1.550 2.206 3.547", "H 2.030 2.744 1.231", "H -0.229 2.328 1.929", "H 2.547 -0.350 4.180", "H 0.241 -0.963 3.945", "H 1.930 -2.196 2.744", "H -2.101 1.047 0.043", "H 3.763 -0.005 0.195", "H 0.391 2.072 -3.257", "H -4.732 -1.659 -0.450", "H -4.344 -2.635 0.681", "H -2.535 -2.292 -0.712", "H -0.923 -1.926 -0.250", "H -1.545 -1.606 -1.757", "H -3.163 -0.577 0.956", "H -2.860 0.520 2.046", "H 2.126 2.522 -4.418", "H 1.138 1.647 -5.212"]}, "run_times": ["search by a learned potential (OrbMol-v2) plus a model of solvation (38 atoms): 957 s on 32 vCPUs (Intel Xeon).", "convergence of saddles, with the descents to their ends, by B3LYP-D4 in C-PCM water, in PySCF, 7 runs (38 atoms): 984 to 4,120 s each on 16 vCPUs (AMD EPYC, Intel Xeon).", "relaxation of the lowest candidates by B3LYP-D4 in C-PCM water, in PySCF, 7 runs (38 atoms): 728 to 1,603 s each on 16 vCPUs (AMD EPYC, Intel Xeon).", "vibrations by B3LYP-D4 in C-PCM water, in PySCF, 22 runs (38 atoms): 811 to 2,361 s each on 32 vCPUs (AMD EPYC, Intel Xeon).", "def2-TZVPD single points in PySCF, in four functionals in SMD water, and in ωB97M-V also in C-PCM and a vacuum, 15 runs (38 atoms): 1,176 to 2,333 s each on 8 vCPUs (AMD EPYC, Intel Xeon).", "search by a learned potential (OrbMol-v2) plus a model of solvation, 7 runs (15 to 38 atoms): 76 to 1,695 s each on 16 vCPUs (AMD EPYC, Intel Xeon).", "relaxation of the lowest candidates by B3LYP-D4 in C-PCM water, in PySCF, 10 runs (15 to 21 atoms): 40 to 338 s each on 8 vCPUs (AMD EPYC).", "vibrations by B3LYP-D4 in C-PCM water, in PySCF, 7 runs (15 to 21 atoms): 178 to 357 s each on 16 vCPUs (AMD EPYC, Intel Xeon).", "def2-TZVPD single points in PySCF, in four functionals in SMD water, and in ωB97M-V also in C-PCM and a vacuum, 8 runs (8 to 21 atoms): 84 to 501 s each on 4 vCPUs (AMD EPYC, Intel Xeon).", "search by a learned potential (OrbMol-v2) plus a model of solvation, 2 runs (8 to 10 atoms): 133 to 161 s each on 4 vCPUs (AMD EPYC).", "relaxation of the lowest candidates by B3LYP-D4 in C-PCM water, in PySCF, 2 runs (8 to 10 atoms): 53 to 66 s each on 4 vCPUs (AMD EPYC).", "vibrations by B3LYP-D4 in C-PCM water, in PySCF, 2 runs (8 to 10 atoms): 79 to 86 s each on 4 vCPUs (AMD EPYC)."]}